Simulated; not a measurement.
{"formula": "Ba2MnTiO6", "space_group": "R-3m", "property": "altermagnetism and spin splitting", "method": {"name": "r²SCAN+U (U = 1.7 eV on Mn and 1.4 eV on Ti)", "program": "dft", "known_error": "Its classing of a given order agreed with a second analysis for all 137 antiferromagnets in our tests, so it is as sure as the calculated order and structure."}, "notes": ["These values belong to the calculated collinear order, which may well not be the real one, and another order would have others.", "The remaining notes are on the crystal's structure and ground state.", "In our tests on oxides, the gap in r²SCAN with a U missed measured ones by 0.5 eV on average, and was about as often too wide as too narrow.", "r²SCAN+U can choose the wrong magnetic order, or give one to a crystal that really has none."], "caution": "The crystal's structure or ground state is in some doubt; see the notes after the results.", "values": {"is_altermagnet": false, "largest_spin_moment_within_a_sphere_μB": 2.65}, "structure": {"cell": {"a": 5.694, "c": 27.866}, "sites": [["Ba", "6c", 0, 0, 0.1296], ["Ba", "6c", 0, 0, 0.2849], ["Mn", "3a", 0, 0, 0], ["Mn", "3b", 0, 0, 0.5], ["Ti", "6c", 0, 0, 0.4069], ["O", "18h", 0.1484, 0.8516, 0.4566], ["O", "18h", 0.1629, 0.8371, 0.039]], "relaxed_in": "r²SCAN+U (U = 1.7 eV on Mn and 1.4 eV on Ti)", "starting_structure": "a calculated one from the Materials Project"}, "ground_state": {"method": "r²SCAN+U", "program": "dft", "energy_above_hull_meV_per_atom": 26, "magnetic_order": "antiferromagnetic"}, "notes_on_the_results": {"notes": ["In the calculated order, spins are opposed in 2/3 of the Mn1–Mn2 pairs at 5.69 Å and in 2/3 of the Mn1–Mn1 pairs at 5.69 Å. An element's sites are numbered as they come in the structure. The real crystal's pattern can be another.", "It isn't an altermagnet, since a translation takes one spin's atoms to the other's, which makes the two spins' bands the same at every k-point. None of the orders that were searched is one.", "The remaining notes are on the crystal's structure and ground state.", "The crystal lies 26 meV per atom above another structure of this formula, one from our own calculations in space group R3m."]}}